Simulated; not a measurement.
{"material": "amorphous As₅₀Se₃₄Te₁₆", "nominal_atomic_percent": {"As": 50.0, "Se": 34.0, "Te": 16.0}, "how_its_cells_were_made": "A learned potential (a NEP) cooled 6 melts of about 100 atoms (starting temperature 1200 K) at 0.7 K/ps, under 0.3 GPa, and another, PET-MAD, annealed them. VASP, in r²SCAN+rVV10 without spin, then relaxed each glass's atoms and volume at 0 K. The melts were cooled under a load, which was chosen to bring six trial glasses near their measured densities. So fast a quench leaves more disorder than a real glass has, and the composition may really crystallise or unmix.", "cell": "Number 1 of 6. One cell's values scatter about the glass's.", "atoms_in_the_cell": {"As": 50, "Se": 34, "Te": 16}, "structure": {"method": "A learned potential's quench, last relaxed in r²SCAN+rVV10 by our DFT code.", "cubic_cell_side_angstrom": 14.355, "positions_angstrom": {"As": [[1.87, 0.56, 9.9], [8.71, 6.32, 1.02], [10.34, 13.94, 14.14], [1.95, 10.11, 6.77], [11.07, 6.27, 8.73], [7.84, 13.85, 12.04], [12.71, 10.24, 5.82], [12.0, 4.32, 3.55], [3.01, 2.31, 2.28], [7.76, 5.89, 8.01], [6.15, 11.66, 0.06], [6.04, 2.99, 7.34], [8.68, 6.01, 11.6], [5.52, 6.34, 13.45], [11.4, 10.02, 12.29], [12.27, 3.06, 10.2], [13.09, 12.5, 4.87], [7.75, 14.15, 5.11], [9.2, 10.34, 4.67], [1.43, 13.57, 2.5], [0.87, 4.45, 4.45], [0.47, 6.91, 7.02], [3.17, 4.04, 11.86], [4.87, 9.47, 14.25], [7.72, 2.04, 14.17], [3.01, 4.61, 3.17], [10.66, 3.82, 8.49], [2.83, 10.28, 1.06], [12.67, 4.32, 1.09], [11.27, 7.75, 3.09], [5.44, 9.84, 3.63], [7.24, 6.53, 4.41], [13.26, 11.72, 0.51], [9.27, 3.14, 5.65], [4.87, 1.4, 11.77], [12.55, 12.23, 12.52], [4.52, 7.28, 11.35], [4.62, 3.01, 0.5], [14.35, 13.2, 6.95], [5.51, 0.82, 14.1], [13.58, 1.97, 8.35], [14.14, 9.48, 10.59], [14.15, 10.86, 7.79], [8.11, 10.43, 11.85], [7.75, 7.51, 13.38], [12.68, 1.91, 3.65], [6.16, 11.98, 11.96], [8.57, 7.56, 6.32], [11.69, 1.54, 13.23], [6.6, 10.99, 6.72]], "Se": [[6.75, 3.43, 1.57], [3.35, 8.86, 2.96], [9.66, 3.79, 3.33], [12.61, 14.13, 8.35], [2.28, 6.3, 11.76], [8.79, 0.52, 1.36], [0.19, 1.11, 11.52], [5.53, 8.03, 5.28], [9.83, 0.78, 5.84], [0.73, 11.67, 3.79], [12.29, 3.33, 6.78], [13.44, 2.01, 1.35], [6.84, 1.02, 10.47], [3.95, 9.54, 12.03], [0.46, 2.1, 4.8], [13.24, 8.56, 12.7], [3.53, 13.83, 11.25], [1.83, 4.97, 6.56], [1.66, 4.92, 1.17], [10.88, 6.65, 6.33], [0.27, 11.71, 11.43], [11.76, 13.27, 1.61], [11.84, 9.9, 9.91], [6.92, 3.01, 5.1], [4.84, 11.58, 5.22], [7.83, 8.0, 2.55], [2.23, 8.13, 8.13], [10.69, 1.44, 11.01], [7.29, 13.23, 7.29], [5.32, 10.41, 8.74], [8.42, 12.35, 3.6], [11.02, 10.17, 3.07], [11.0, 7.23, 0.76], [0.82, 13.11, 0.18]], "Te": [[13.96, 7.97, 3.2], [9.35, 12.32, 10.51], [13.65, 6.21, 9.26], [0.86, 7.34, 0.87], [10.49, 11.12, 6.86], [5.23, 5.51, 7.47], [4.46, 0.92, 4.0], [8.63, 10.78, 0.1], [3.81, 12.57, 1.99], [3.83, 1.7, 6.54], [10.51, 3.72, 14.04], [1.39, 2.58, 13.23], [3.17, 11.71, 8.5], [2.68, 3.03, 9.47], [7.76, 7.77, 9.85], [6.55, 4.46, 11.84]]}}, "density": {"method": "The volume that VASP's r²SCAN+rVV10 gave after the learned potential's quench.", "known_error": "It was about 4% under the measured density in 32 chalcogenide glasses and films.", "g_per_cm3": 4.76}, "thermal_conductivity": {"method": "Calculated by the harmonic theory of Allen and Feldman, in r²SCAN+rVV10 without spin, by our plane-wave PAW DFT code. That relaxed the cell's atoms again at its volume, to 0.003 eV/Å, and found its force constants by perturbation theory, at 300 eV and Γ. They were interpolated to 4×4×4 wavevectors, with the long-ranged forces of the Born charges. A mode's diffusivity sums its couplings to the others by the heat flux, and we gave that sum's delta function a Gaussian's standard deviation of 0.37 meV, which is four spacings of the lower half of the modes. The modes have Bose–Einstein statistics, and the structure is frozen at every temperature. Anharmonicity, the long free paths of sound waves, any electrons' heat and a film's interfaces are left out.", "known_error": "It usually reads low, and it failed its check on changes. For about 35 chalcogenide glasses and films at room temperature, it gave a median of about 0.75 of the measured value, and 0.6 to 1.15 for eight in ten. Most bulk selenides read about 0.7, as did Ge₂Sb₂Te₅, the best-measured film, while one laboratory's films and two Te-rich glasses mostly read high. It followed the changes among bulk Ge–Ga–Se glasses, but among like tellurides it did worse than assuming none. Other temperatures are unchecked, and many such glasses soften or crystallise below 600 K.", "at_300_k_w_per_m_k": 0.147, "along_x_y_and_z_at_300_k_w_per_m_k": [0.14, 0.137, 0.162], "by_temperature_w_per_m_k": {"100 K": 0.134, "150 K": 0.141, "200 K": 0.144, "250 K": 0.146, "300 K": 0.147, "400 K": 0.147, "500 K": 0.148, "600 K": 0.148}}, "dielectric_response": {"method": "Perturbation theory in r²SCAN+rVV10 by our DFT code, on one shifted k-point, with the ions' part from the harmonic modes at Γ. One soft mode can dominate that part in a cell.", "known_error": "These weren't checked against measurements, and defect levels in a quenched cell's gap can inflate them. In 99 chalcogenide cells the electronic constant was a median 6% above that of a method in VASP, and the static one 9%. In this cell, the program warned that the k-points may be too few for this response.", "electronic_dielectric_constant": 10.3, "static_dielectric_constant": 12.8, "mean_born_charges_e": {"As": 0.97, "Se": -1.25, "Te": -0.39}}, "run_times": ["r²SCAN+rVV10 relaxation, perturbation theory with a field and Allen–Feldman sums in our DFT code (100 atoms): 1,113 s on 16 vCPUs (AMD EPYC)."]}